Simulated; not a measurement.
{"formula": "MnSO4", "space_group": "Pnma", "property": "band gap", "method": {"name": "HSE06, without phonons or spin–orbit coupling", "program": "dft", "known_error": "We have no test on such salts of divalent manganese, and in our tests on ten ionic halides without moments, to which it gave 4 to 6 eV, HSE06 was 1.1 to 2.6 eV narrower than the measured band gap."}, "notes": ["Excitations within a partly filled d shell can absorb light far below this gap.", "Coordinates of k are in the reciprocal axes of the conventional cell.", "The remaining notes are on the crystal's structure and ground state.", "r²SCAN+U can choose the wrong magnetic order, or give one to a crystal that really has none."], "caution": "The crystal's structure or ground state is in some doubt; see the notes after the results.", "values": {"band_gap_eV": 5.8, "gap_type": "indirect", "valence_top_at": "zone-boundary point k = (0, 0.5, 0)", "conduction_bottom_at": "Γ", "least_direct_gap_eV": 5.93, "least_direct_gap_at": "Γ", "sizes_of_the_largest_moments_within_atomic_spheres_μB": {"Mn": 4.23}}, "measured": ["Measured on MnSO4 (orthorhombic, Cmcm): ordered moment 4.8 μB (for Mn, 4.2 K).", "Measured on MnSO4 (Cmcm): ordered moment 4.8 μB (for Mn, 4.2 K, neutron powder diffraction)."], "structure": {"cell": {"a": 8.852, "b": 6.98, "c": 4.832}, "sites": [["Mn", "4a", 0, 0, 0], ["S", "4c", 0.1796, 0.25, 0.4838], ["O", "4c", 0.1264, 0.25, 0.7759], ["O", "4c", 0.349, 0.25, 0.4734], ["O", "8d", 0.1272, 0.0747, 0.3469]], "relaxed_in": "r²SCAN+U (U = 1.7 eV on Mn)", "starting_structure": "a calculated one from the Open Quantum Materials Database"}, "ground_state": {"method": "r²SCAN+U", "program": "dft", "energy_above_hull_meV_per_atom": 0, "band_gap_eV": 4.69, "magnetic_order": "antiferromagnetic"}, "notes_on_the_results": {"notes": ["The remaining notes are on the crystal's structure and ground state.", "In rougher runs, whose k-points may differ, another magnetic order has nearly the lowest one's energy, and a gap in r²SCAN+U that is about 0.4 eV narrower."]}, "run_times": {"this_property": ["HSE06 single point with band energies (24 atoms, 24 k-points, bands at 5 k-points, spin-polarised): 51 s on 16 vCPUs (AMD EPYC)."]}}